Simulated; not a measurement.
{"formula": "Zr", "space_group": "P6_3/mmc", "property": "relaxed structure and ground state", "method": {"name": "r²SCAN+D4", "program": "dft", "in_general": "The crystal is relaxed with density functional theory in a plane-wave PAW code, using r²SCAN+D4, with spin. That is r²SCAN, a meta-GGA functional, with the D4 correction for dispersion forces. DFT starts from a learned potential's guess (PET-MAD or PET-OMat) where that lies near the starting structure, and from the starting structure too where the guess goes far. A few collinear magnetic orders are tried wherever a moment survives, and the relaxation keeps the starting symmetry unless such an order lowers it. All this is at 0 K, for perfectly ordered crystals, without zero-point energy, spin–orbit coupling or a Hubbard U. D4 adds an attraction between pairs of atoms, whose strength goes by their elements, their numbers of neighbours and their estimated charges, and a term for triples. For many elements the pairs' strength can change abruptly with the number of neighbours, which put steps of up to 40 meV per atom in the energies of their measured crystals as we scaled the cells. Such steps turned up with Be, Na, Mg, K, Ca, Cr, Mn, Fe, Co, Ni, Rb, Sr, Tc, Ru, Pd, In, Sn, Cs, Ba, Eu, Re, Os, Tl and Pb, though seldom with some of them. Smaller ones, of up to about 7 meV per atom, also turned up with some of the other elements, most often Mo and W."}, "structure": {"cell": {"a": 3.24, "c": 5.146}, "sites": [["Zr", "2c", "1/3", "2/3", 0.25]], "relaxed_in": "r²SCAN+D4", "starting_structure": "a measured one from the Crystallography Open Database", "before_relaxation": {"space_group": "P6_3/mmc", "cell": {"a": 3.232, "c": 5.147}, "sites": [["Zr", "2c", "1/3", "2/3", 0.25]]}}, "values": {"volume_Å3_per_atom": 23.4, "density_g_per_cm3": 6.47, "formation_energy_eV_per_atom": 0.013, "band_gap_eV": 0.0, "magnetic_order": "none"}, "measured": ["Measured at an unlisted temperature: a = 3.232 Å and c = 5.147 Å (Wyckoff, Crystal Structures, volume 1, 1963; COD 9008523). The relaxed volume is 0.5% larger."], "notes_on_the_results": {"notes": ["Relaxed Zr: space group P6_3/mmc, 2 atoms in the primitive cell, 23.40 Å³ per atom, 6.47 g/cm³", "Neighbours: Zr has 12 Zr (6 at 3.18 and 6 at 3.24 Å) [anticuboctahedron].", "Formation energy: 0.013 eV per atom, from ω-Zr (space group P6/mmm; r²SCAN+D4 puts this form 13 meV per atom lower than hcp Zr).", "Magnetism: no moments. No lower state came from starting with parallel spins.", "Band gap (r²SCAN+D4): none, so it is a metal. The density of states at the Fermi level, averaged over about 0.1 eV, is 0.76 per eV per atom."]}, "run_times": {"this_calculation": ["r²SCAN+D4 single point, 3 runs (2 atoms): from 2 s (1,352 k-points, light settings) to 7 s (1,352 k-points, spin-polarised, light settings) on 4 vCPUs (AMD EPYC), summing to 13 s.", "r²SCAN+D4 relaxation, 2 runs (2 atoms): 8 s (2,250 k-points, 5 steps) and 17 s (5,733 k-points, 4 steps) on 4 vCPUs (AMD EPYC).", "r²SCAN+D4 single point with band energies (2 atoms, 1,152 k-points, bands at 326 k-points): 3 s on 4 vCPUs (AMD EPYC).", "Together these used 2.7 vCPU-minutes."]}}